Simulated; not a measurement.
{"formula": "Sr2GeSe2S2", "space_group": "Ama2", "property": "infrared spectrum", "method": {"name": "r²SCAN+rVV10, from the harmonic vibrations at Γ and the Born charges, with the response to a field in r²SCAN", "program": "dft", "known_error": "In our tests of r²SCAN on 200 measured infrared and Raman lines of 41 crystals, half of the frequencies were within 1.6% and nine in ten within 7%, soft ones worst, but no intensity was compared with a measurement."}, "notes": ["By symmetry, the optical modes are 8A2, seen in Raman spectra alone; and 11A1 + 8B1 + 12B2, seen in both Raman and infrared spectra.", "Only a few kinds of bond are examined in naming a mode's motion, so it may also stretch others.", "The lines are at their harmonic, transverse frequencies. Stability away from Γ wasn't calculated. Intensities are areas, averaged over directions and for a mole of the formula as it's written. A relative one has the largest as 100, and is null where symmetry forbids the line. Brackets give the direction of the field that is absorbed. Only the main shares of the kinetic energy are given.", "The remaining notes are on the crystal's structure and ground state.", "The gap in r²SCAN+rVV10 is typically 20 to 30% too narrow, by our tests."], "caution": "Some of these results are doubtful; see the notes after them.", "structure": {"cell": {"a": 10.034, "b": 10.278, "c": 7.245}, "sites": [["Sr", "4a", 0, 0, 0], ["Sr", "4b", 0.25, 0.1815, 0.4553], ["Ge", "4b", 0.25, 0.2818, 0.9604], ["Se", "8c", 0.0583, 0.2917, 0.1479], ["S", "4b", 0.25, 0.0867, 0.8275], ["S", "4b", 0.25, 0.4295, 0.7341]], "relaxed_in": "r²SCAN+rVV10", "starting_structure": "a calculated one, made by putting other elements into a structure from the Materials Project or the Crystallography Open Database and relaxing it with the learned potential PET-OMat"}, "values": {"infrared_active_lines": 31, "strongest_line_cm-1": 239, "its_intensity_km_per_mol": 298, "total_intensity_km_per_mol": 1781, "highest_polar_longitudinal_frequency_cm-1": 392, "lines": [{"frequency_cm-1": 55, "symmetry": "B1 (∥ a)", "relative_intensity": 8, "raman_active": true, "kinetic_energy": "Sr 48%, Se 44%"}, {"frequency_cm-1": 59, "symmetry": "A2", "relative_intensity": null, "raman_active": true, "kinetic_energy": "Sr 74%, Se 21%"}, {"frequency_cm-1": 64, "symmetry": "A1 (∥ c)", "relative_intensity": 0, "raman_active": true, "kinetic_energy": "Se 46%, Sr 20%, Ge 19%", "motion": "shifts GeSe₂S₂ groups"}, {"frequency_cm-1": 67, "symmetry": "A2", "relative_intensity": null, "raman_active": true, "kinetic_energy": "Sr 56%, Se 42%"}, {"frequency_cm-1": 72, "symmetry": "B2 (∥ b)", "relative_intensity": 2, "raman_active": true, "kinetic_energy": "Sr 32%, Se 29%, Ge 23%", "motion": "shifts GeSe₂S₂ groups"}, {"frequency_cm-1": 79, "symmetry": "A1 (∥ c)", "relative_intensity": 2, "raman_active": true, "kinetic_energy": "Sr 68%, Se 19%"}, {"frequency_cm-1": 82, "symmetry": "B2 (∥ b)", "relative_intensity": 16, "raman_active": true, "kinetic_energy": "Sr 63%, Se 24%"}, {"frequency_cm-1": 84, "symmetry": "B1 (∥ a)", "relative_intensity": 0, "raman_active": true, "kinetic_energy": "Sr 60%, Se 35%"}, {"frequency_cm-1": 89, "symmetry": "A2", "relative_intensity": null, "raman_active": true, "kinetic_energy": "Se 60%, Ge 32%", "motion": "shifts GeSe₂S₂ groups"}, {"frequency_cm-1": 91, "symmetry": "A1 (∥ c)", "relative_intensity": 16, "raman_active": true, "kinetic_energy": "Sr 68%, Se 18%"}, {"frequency_cm-1": 109, "symmetry": "B1 (∥ a)", "relative_intensity": 17, "raman_active": true, "kinetic_energy": "Se 56%, Sr 37%"}, {"frequency_cm-1": 110, "symmetry": "A2", "relative_intensity": null, "raman_active": true, "kinetic_energy": "Se 55%, Sr 42%"}, {"frequency_cm-1": 110, "symmetry": "B2 (∥ b)", "relative_intensity": 25, "raman_active": true, "kinetic_energy": "Sr 76%"}, {"frequency_cm-1": 114, "symmetry": "B1 (∥ a)", "relative_intensity": 4, "raman_active": true, "kinetic_energy": "Sr 62%, Se 22%"}, {"frequency_cm-1": 120, "symmetry": "A2", "relative_intensity": null, "raman_active": true, "kinetic_energy": "Se 72%", "motion": "turns GeSe₂S₂ groups"}, {"frequency_cm-1": 121, "symmetry": "B2 (∥ b)", "relative_intensity": 6, "raman_active": true, "kinetic_energy": "Se 49%, Sr 41%"}, {"frequency_cm-1": 129, "symmetry": "A1 (∥ c)", "relative_intensity": 13, "raman_active": true, "kinetic_energy": "Sr 60%, Se 20%"}, {"frequency_cm-1": 133, "symmetry": "B1 (∥ a)", "relative_intensity": 2, "raman_active": true, "kinetic_energy": "Se 60%, Sr 33%"}, {"frequency_cm-1": 143, "symmetry": "B2 (∥ b)", "relative_intensity": 0, "raman_active": true, "kinetic_energy": "Ge 34%, Sr 26%, Se 24%"}, {"frequency_cm-1": 145, "symmetry": "A1 (∥ c)", "relative_intensity": 12, "raman_active": true, "kinetic_energy": "Se 73%", "motion": "bends GeSe₂S₂ groups"}, {"frequency_cm-1": 146, "symmetry": "B2 (∥ b)", "relative_intensity": 0, "raman_active": true, "kinetic_energy": "Sr 55%, Se 33%"}, {"frequency_cm-1": 151, "symmetry": "A1 (∥ c)", "relative_intensity": 7, "raman_active": true, "kinetic_energy": "Ge 33%, Se 25%, S 23%"}, {"frequency_cm-1": 152, "symmetry": "B2 (∥ b)", "relative_intensity": 1, "raman_active": true, "kinetic_energy": "Sr 48%, Se 44%"}, {"frequency_cm-1": 187, "symmetry": "B1 (∥ a)", "relative_intensity": 12, "raman_active": true, "kinetic_energy": "S 90%", "motion": "bends GeSe₂S₂ groups"}, {"frequency_cm-1": 189, "symmetry": "B2 (∥ b)", "relative_intensity": 31, "raman_active": true, "kinetic_energy": "S 76%", "motion": "bends GeSe₂S₂ groups"}, {"frequency_cm-1": 190, "symmetry": "A1 (∥ c)", "relative_intensity": 10, "raman_active": true, "kinetic_energy": "S 77%", "motion": "bends GeSe₂S₂ groups"}, {"frequency_cm-1": 193, "symmetry": "A2", "relative_intensity": null, "raman_active": true, "kinetic_energy": "S 84%", "motion": "bends GeSe₂S₂ groups"}, {"frequency_cm-1": 230, "symmetry": "A2", "relative_intensity": null, "raman_active": true, "kinetic_energy": "S 86%", "motion": "bends GeSe₂S₂ groups"}, {"frequency_cm-1": 239, "symmetry": "B1 (∥ a)", "relative_intensity": 100, "raman_active": true, "kinetic_energy": "S 74%, Sr 20%", "motion": "bends GeSe₂S₂ groups"}, {"frequency_cm-1": 247, "symmetry": "A1 (∥ c)", "relative_intensity": 4, "raman_active": true, "kinetic_energy": "Se 55%, Ge 28%, S 15%", "motion": "stretches Ge–Se symmetrically"}, {"frequency_cm-1": 247, "symmetry": "B2 (∥ b)", "relative_intensity": 16, "raman_active": true, "kinetic_energy": "Se 43%, S 32%, Ge 18%", "motion": "stretches Ge–Se symmetrically"}, {"frequency_cm-1": 267, "symmetry": "A1 (∥ c)", "relative_intensity": 100, "raman_active": true, "kinetic_energy": "S 83%", "motion": "bends GeSe₂S₂ groups"}, {"frequency_cm-1": 279, "symmetry": "B2 (∥ b)", "relative_intensity": 6, "raman_active": true, "kinetic_energy": "S 69%, Ge 15%", "motion": "bends GeSe₂S₂ groups"}, {"frequency_cm-1": 279, "symmetry": "B1 (∥ a)", "relative_intensity": 48, "raman_active": true, "kinetic_energy": "Ge 57%, Se 42%", "motion": "stretches Ge–Se antisymmetrically"}, {"frequency_cm-1": 300, "symmetry": "A2", "relative_intensity": null, "raman_active": true, "kinetic_energy": "Ge 57%, Se 30%", "motion": "stretches Ge–Se antisymmetrically"}, {"frequency_cm-1": 365, "symmetry": "A1 (∥ c)", "relative_intensity": 19, "raman_active": true, "kinetic_energy": "S 72%, Ge 28%", "motion": "stretches Ge–S"}, {"frequency_cm-1": 366, "symmetry": "B2 (∥ b)", "relative_intensity": 25, "raman_active": true, "kinetic_energy": "S 72%, Ge 27%", "motion": "stretches Ge–S"}, {"frequency_cm-1": 371, "symmetry": "B2 (∥ b)", "relative_intensity": 60, "raman_active": true, "kinetic_energy": "S 70%, Ge 30%", "motion": "stretches Ge–S antisymmetrically"}, {"frequency_cm-1": 373, "symmetry": "A1 (∥ c)", "relative_intensity": 35, "raman_active": true, "kinetic_energy": "S 73%, Ge 27%", "motion": "stretches Ge–S"}]}, "ground_state": {"method": "r²SCAN+rVV10", "program": "dft", "energy_above_hull_meV_per_atom": 0, "magnetic_order": "none"}, "notes_on_the_results": {"notes": ["The second strongest line, at 267 cm⁻¹, is 100% as strong as the strongest, so a small error could make them change places.", "The Born charges, as means over directions and each element's atoms, are 2.54 for Sr, 2.70 for Ge, −1.80 for Se and −2.09 for S. A line's dipole needn't follow from the mean Born charges, since their principal values run from −2.06 to −1.39 for Se."]}, "run_times": {"this_property": ["r²SCAN+rVV10 finite-difference Γ-point phonons with their ground state (14 atoms, 48 k-points): 2.4 min on 16 vCPUs (AMD EPYC).", "r²SCAN DFPT permittivity and Born charges with their ground state (14 atoms, 48 k-points, further k-points of its own for the field's response): 27 s on 16 vCPUs (AMD EPYC).", "Together these used 46 vCPU-minutes."]}}